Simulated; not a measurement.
{"formula": "BaCrSi4O10", "space_group": "P4/ncc", "property": "Bader charges", "method": {"name": "r²SCAN+U (U = 1 eV on Cr), with Bader's analysis of the density", "program": "our DFT code", "known_error": "In our tests on over 100 crystals, our DFT code's and VASP's mean charges of an element differed by 0.01 e in the median, and by about 0.3 e at most, in perchlorates, where our DFT code's match a calculation with all the electrons."}, "notes": ["Sites are numbered by element in the order of the structure's list, and are given only where an element's atoms differ by 0.05 e or more.", "A Bader charge is not an oxidation state: in a salt it's usually smaller, and in an alloy it also counts how the atoms share the space.", "Our own script averages the atoms' charges, and gives any maximum of the density on a bond between two like atoms of a non-metal or metalloid to those atoms.", "The remaining notes are on the crystal's structure and ground state.", "In our tests on oxides, the gap in r²SCAN with a U missed measured ones by 0.5 eV on average, and was about as often too wide as too narrow.", "r²SCAN+U can choose the wrong magnetic order, or give one to a crystal that really has none."], "caution": "The crystal's structure or ground state is in some doubt; see the notes after the results.", "values": {"mean_charges_e": {"Ba": 1.69, "Cr": 1.47, "Si": 3.35, "O": -1.66}, "charges_of_unlike_sites_e": {"O1": -1.71, "O2": -1.7, "O3": -1.59}, "mean_basin_volumes_Å3": {"Ba": 24.5, "Cr": 16.6, "Si": 2.7, "O": 17.6}}, "structure": {"origin_choice": 2, "cell": {"a": 7.546, "c": 16.19}, "sites": [["Ba", "4b", 0.75, 0.25, 0], ["Cr", "4c", 0.25, 0.25, 0.0924], ["Si", "16g", 0.0174, 0.0664, 0.3456], ["O", "8f", 0.5285, 0.4715, 0.25], ["O", "16g", 0.0035, 0.2206, 0.8631], ["O", "16g", 0.0235, 0.1139, 0.0903]], "relaxed_in": "r²SCAN+U (U = 1 eV on Cr)", "starting_structure": "a measured one from the Crystallography Open Database"}, "ground_state": {"method": "r²SCAN+U", "program": "our DFT code", "energy_above_hull_meV_per_atom": 6, "magnetic_order": "antiferromagnetic", "kind_of_order_is_decided_in_this_method": false}, "notes_on_the_results": {"notes": ["The remaining notes are on the crystal's structure and ground state.", "The magnetic order is undecided, since the lowest states are too close to rank with confidence.", "The gap depends on the order: in r²SCAN+U and on the same k-points, another state, with a net moment of 4.0 μB per formula unit, has a gap that is 0.21 eV narrower."]}, "run_times": {"this_property": ["Our DFT code, r²SCAN+U single point with Bader charges (64 atoms, 75 k-points, spin-polarised): 2.7 min on 16 vCPUs (AMD EPYC)."]}}